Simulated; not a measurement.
{"title": "Diffusion of Rh through ε-TaN, by Ta vacancies", "series": ["Guests in ε-TaN, on the Ta site", "Rh in conducting nitrides, on a metal's site"], "method": "Plane-wave PAW DFT in our DFT code, in a neutral periodic cell of the ideal crystal, of fixed size, at 0 K, with no zero-point energy or spin–orbit coupling. The learned potential PET-OMat-S 1.0 proposed starting structures, and gives none of the values. r²SCAN relaxed them with quicker settings: a 2×2×2 k-mesh, a smearing of 0.2 eV, coarser grids, larger cores for a host's late metals, and plane waves that fade out around 390 eV. r²SCAN's energies are single points at those structures, on a 5×4×4 mesh (interpolated from a coarser one) with that cutoff at 510 eV and a search for lower electronic and magnetic states, and are extrapolated from a smearing of 0.1 eV to none. PBEsol, RPBE and optB86b-vdW gave single points on the coarse mesh, with spin only where r²SCAN has moments and with those structures stretched to each one's own lattice, and take r²SCAN's correction for the mesh. Tantalum has 13 valence electrons.", "search": "The potential found 34 forms and tried 149 paths between them. r²SCAN then made 27 relaxations, screened the saddles that could matter by single points, and made 16 climbing-image elastic bands, from bent starts. No saddle's vibrations were calculated. The search allows one vacancy, within 6.1 Å of the guest, and at most one host atom on a wrong site, so it leaves out clusters of vacancies. This is diffusion through the perfect lattice, while in a real film grain boundaries are often much faster.", "definitions": "The migration barrier is the highest saddle of the lowest path found on which the guest can travel without end, over the defect's lowest form. The pair has to travel as a whole, so the vacancy must also get round the guest, or leave it and come back. A binding energy is positive where the two attract. The activation energies are the highest saddle over the lone guest on its site, with and without the cost of making the vacancy, and hold at low temperature while few guests are paired. But where a vacancy costs less than the binding energy, most guests on these sites are paired in equilibrium, so the one with equilibrium vacancies counts from the pair, and equals the migration barrier. Clusters aren't allowed for. A guest that prefers another sort of site has to pay that difference too. A removed host atom goes to a reservoir at either of two limits. Each is where the host meets that pure element (body-centred cubic Ta; N₂ gas) or, if that comes first, where the other element's vacancies cost nothing. Each method has its own limits, which are named as in r²SCAN. These are outer bounds, which ignore antisites, the host's other compounds and any that the guest would form. A relaxation volume is by how much the defect would swell the crystal at a fixed shape (which the bulk modulus also assumes), and directions are on the conventional cell's three axes.", "known_errors": "Against measurements, the main method's activation energies with equilibrium vacancies, taken at a pure element's chemical potential or midway between the two and not at these records' narrower limits, were 51% off on average (2.25 eV, and at worst 101% too high, for Mo in MoSi₂) for 10 cases in TiC, ZrC, NbC, NiAl, MoSi₂, TiSi₂, CoSi₂ and TiN, and 9 were too high. That misses our mark for the values. The other functionals erred alike. The cell's size and the search's limits explain a part. The rest, which wasn't tested, is probably that real samples are off stoichiometry, and diffuse by clusters of defects or along boundaries. So diffusion in a real film may be many decades faster. The barrier wasn't checked apart from the other terms. In tests, a final mesh 1.6 times as dense moved 9 barriers by 0.01 eV on average (0.4% of their size, and 0.03 eV at most), and 21 vacancies' formation energies by 0.03 eV on average (1.4% of their size, and 0.13 eV at most). Cells of twice the size moved 14 barriers by 0.09 eV on average (3.0% of their size, and 0.39 eV at most), and 12 vacancies' formation energies by 0.07 eV on average (2.3% of their size, and 0.29 eV at most). VASP in our DFT code's place moved 7 barriers by 0.01 eV on average (0.3% of their size, and 0.02 eV at most), and 4 vacancies' formation energies by 0.01 eV on average (0.3% of their size, and 0.02 eV at most). The search can miss a lower path or form. Of 53 routes that a test searched again, twice as hard and with other potentials, 4 ended with a saddle or a resting form over 0.1 eV lower, and 2 with one that much higher, by up to 23% of the barrier. Binding energies are less sure in proportion. The denser mesh moved 7 of them by 0.03 eV on average (9% of their size, and 0.06 eV at most), and the larger cells moved 10 by 0.04 eV (10%, and 0.14 eV at most).", "host": {"name": "ε-TaN", "structure": "the hexagonal ε phase", "space_group": "P-62m (189)", "r²SCAN lattice constants, Å": [5.201, 5.201, 2.909], "r²SCAN bulk modulus, GPa": 324, "supercell": "270 sites, at least 14.55 Å from their images", "formation energy, eV per atom": {"r²SCAN": -1.35, "PBEsol": -1.34, "RPBE": -0.98, "optB86b-vdW": -1.34}, "r²SCAN mean Bader charges, e": {"Ta": 1.72, "N": -1.72}, "r²SCAN chemical potentials, in eV from the pure elements'": {"Ta-rich": {"Ta": 0.0, "N": -2.7}, "N-rich": {"Ta": -2.7, "N": 0.0}}}, "values": {"migration barrier, eV": {"r²SCAN": 3.46, "PBEsol": 3.58, "RPBE": 3.16, "optB86b-vdW": 3.48}, "vacancy's formation energy, eV": {"against pure Ta": {"r²SCAN": 2.78, "PBEsol": 2.95, "RPBE": 2.15, "optB86b-vdW": 2.82}, "Ta-rich": {"r²SCAN": 2.78, "PBEsol": 2.95, "RPBE": 2.15, "optB86b-vdW": 2.82}, "N-rich": {"r²SCAN": 0.08, "PBEsol": 0.26, "RPBE": 0.19, "optB86b-vdW": 0.14}}, "activation energy with equilibrium vacancies, eV": {"Ta-rich": {"r²SCAN": 6.28, "PBEsol": 6.59, "RPBE": 5.34, "optB86b-vdW": 6.36}, "N-rich": {"r²SCAN": 3.58, "PBEsol": 3.9, "RPBE": 3.38, "optB86b-vdW": 3.68}}, "binding energy of the lowest pair, eV": {"r²SCAN": -0.04, "PBEsol": -0.06, "RPBE": -0.03, "optB86b-vdW": -0.06}, "activation energy at a fixed concentration of vacancies, eV": {"r²SCAN": 3.5, "PBEsol": 3.64, "RPBE": 3.19, "optB86b-vdW": 3.55}, "the path's highest hop that moves the guest": {"in which": "the guest moves 4.04 Å", "its top over the lowest pair, eV": {"r²SCAN": 0.95, "PBEsol": 0.89, "RPBE": 1.1, "optB86b-vdW": 0.92}}, "directions": "That barrier is for travel along [0 0 1] or any equivalent. A vacancy that goes further than 6.1 Å from the guest wasn't tried, and might open more directions at that barrier.", "migration barrier within the (0 0 1) plane or any equivalent (an upper bound), eV": {"r²SCAN": 4.32, "PBEsol": 4.47, "RPBE": 4.11, "optB86b-vdW": 4.32}, "migration barrier in all three dimensions (an upper bound), eV": {"r²SCAN": 4.55, "PBEsol": 4.61, "RPBE": 4.28, "optB86b-vdW": 4.46}, "agreement": "r²SCAN, PBEsol, RPBE and optB86b-vdW put the migration barrier from 3.16 to 3.58 eV, a spread of 12% of r²SCAN's value."}, "rates": {"about": "Each is log₁₀ of a rate in s⁻¹, as ν exp(−E/kT) with that functional's energy. ν is 3.6 THz, the frequency in a sine-shaped well of the limiting hop's r²SCAN height, length and mass. That leaves out the entropy and the number of equivalent hops, which can add two or more decades, and an error of 0.1 eV is 0.75 decades at 400 °C.", "one pair's passages over the highest saddle": {"100 °C": {"r²SCAN": -34.2, "PBEsol": -35.9, "RPBE": -30.2, "optB86b-vdW": -34.5}, "400 °C": {"r²SCAN": -13.4, "PBEsol": -14.3, "RPBE": -11.1, "optB86b-vdW": -13.5}, "800 °C": {"r²SCAN": -3.7, "PBEsol": -4.3, "RPBE": -2.3, "optB86b-vdW": -3.8}}}, "the lowest form, in r²SCAN": {"form": "The guest is on a site of Ta, 0.52 Å from its centre. Empty site: Ta (3.6 Å from the guest).", "guest's nearest atoms' distances, Å": {"N": [2.08, 2.13, 2.13], "Ta": [2.46]}, "guest's Bader charge, e": -0.07, "guest's Bader volume, Å³": 16.8, "guest's moment, μB": 0.0, "relaxation volume, Å³": -3.6, "atoms around the guest (x y z from it, Å)": "N -1.05 -1.74 -0.46; N 2.06 0.01 -0.54; N -0.99 1.81 -0.53; Ta 0.02 0.02 2.46; Ta 0.02 -2.96 0.79; Ta -2.58 -1.47 0.92; N -1.00 -1.74 2.40; Ta -2.57 1.54 0.91; N -0.99 1.80 2.40; Ta 2.65 -1.47 0.91; Ta 2.63 1.52 0.91; Ta 0.02 3.03 0.91; N 2.06 0.04 2.41; N -3.13 0.04 -0.54; N 1.66 -2.67 -0.50; N 1.60 2.76 -0.53; Ta 0.00 0.03 -3.49"}, "the highest saddle, in r²SCAN": {"on a hop in which": "an atom of Ta moves 2.64 Å", "that atom's nearest atoms' distances, Å": {"N": [1.88, 1.91, 1.92]}, "guest's nearest atoms' distances, Å": {"N": [2.05, 2.07, 2.14], "Ta": [2.48]}, "guest's Bader charge, e": -0.12, "guest's Bader volume, Å³": 17.0, "guest's moment, μB": 0.01, "relaxation volume, Å³": 5.2, "atoms around the guest (x y z from it, Å)": "N -0.66 -1.86 0.56; N -1.08 1.69 0.51; N 2.07 -0.13 0.53; Ta -0.04 -0.14 -2.47; Ta -2.51 -1.60 0.34; Ta -0.03 2.88 -0.92; Ta 2.59 1.37 -0.92; N 1.56 2.62 0.53; N -1.04 1.66 -2.42; Ta -2.64 1.41 -0.95; N 2.02 -0.13 -2.41; Ta 2.62 -1.62 -0.92; N -0.97 -1.91 -2.45; Ta 0.01 -3.12 -0.94; N 1.63 -2.87 0.52; N -3.30 0.13 0.52; Ta -0.01 -0.16 3.47; Ta -0.02 2.88 1.97"}, "path": {"about": "Energies here are r²SCAN's with the quicker settings, over form A, which is the lowest with the final ones. These hops can be repeated without end, and each round advances the guest by 2.91 Å along [0 0 1] on average.", "forms": {"A": {"energy, eV": 0.0, "form": "The guest is on a site of Ta, 0.52 Å from its centre. Empty site: Ta (3.6 Å from the guest)."}, "B": {"energy, eV": -0.04, "form": "The guest is on a site of Ta, 0.49 Å from its centre. Empty site: Ta (3.2 Å from the guest)."}, "C": {"energy, eV": 0.03, "form": "The guest is on a site of Ta, 0.57 Å from its centre. Empty site: Ta (3.5 Å from the guest)."}}, "hops": [{"from": "B", "to": "A", "in which": "an atom of Ta moves 2.64 Å", "top, eV": 3.4}, {"from": "A", "to": "C", "in which": "an atom of Ta moves 3.35 Å", "top, eV": 3.26}, {"from": "C", "to": "C", "in which": "the guest moves 4.04 Å", "top, eV": 0.92}, {"from": "C", "to": "A", "in which": "an atom of Ta moves 3.35 Å", "top, eV": 3.26}, {"from": "A", "to": "B", "in which": "the guest moves 1.01 Å", "top, eV": 0.34}]}, "run_times": ["r²SCAN relaxation of the perfect supercell, in our DFT code (270 atoms): 568 s on 16 vCPUs (AMD EPYC).", "r²SCAN single points at the full cutoff, on the fine mesh with a search for lower electronic states, and on the coarse mesh, in our DFT code, 2 runs (269 to 270 atoms): 63 to 91 s each on one H200.", "single points in PBEsol, RPBE, optB86b-vdW, in our DFT code, 2 runs (269 to 270 atoms): 1,193 to 1,600 s each on 8 vCPUs (AMD EPYC, Intel Xeon).", "relaxations of a reference crystal or molecule in each functional, in our DFT code, 8 runs (1 to 6 atoms): 5 to 84 s each on 8 vCPUs (AMD EPYC, Intel Xeon).", "a search for forms and paths with the learned potential PET-OMat-S 1.0, which only proposes structures (269 atoms): 3,665 s on 8 vCPUs (AMD EPYC).", "a stretch of the search for the lowest path, which is many r²SCAN relaxations and elastic bands, in our DFT code, 2 runs (269 atoms): 1,460 to 2,788 s each on one H100.", "r²SCAN single points at the full cutoff, on the fine mesh with a search for lower electronic states, and on the coarse mesh, in our DFT code, 10 runs (269 to 270 atoms): 53 to 88 s each on one H100.", "single points in PBEsol, RPBE, optB86b-vdW, in our DFT code, 2 runs (269 to 270 atoms): 22 to 227 s each on one H100.", "a search for single sites' forms with the learned potential PET-OMat-S 1.0, which only proposes structures, 2 runs (269 to 270 atoms): 412 to 2,452 s each on 4 vCPUs (AMD EPYC, Intel Xeon).", "r²SCAN relaxations of one site, in our DFT code (270 atoms): 2,114 s on 16 vCPUs (Intel Xeon Platinum 8488C).", "r²SCAN relaxations of one site, in our DFT code (269 atoms): 1,953 s on 8 vCPUs (AMD EPYC)."]}